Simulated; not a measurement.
{"material": "amorphous Ta₅₈Ge₃₁Al₁₁ oxide", "nominal_atomic_percent": {"Al": 3.4, "Ge": 9.58, "O": 69.09, "Ta": 17.93}, "how_its_cells_were_made": "The learned potential PET-MAD-S 1.6 cooled 6 melts of about 100 atoms (starting temperature 3900 to 4300 K) at 87 to 94 K/ps, with its pressure corrected to DFT's, to 45% of their starting temperature, and then to 300 K in a few ps. VASP, in r²SCAN+rVV10 without spin, then relaxed each glass's atoms and volume at 0 K. Springs kept the hot anions from pairing. So fast a quench leaves more disorder than a real glass has, and the composition may really crystallise or unmix.", "cell": "Number 2 of 6. One cell's values scatter about the glass's.", "atoms_in_the_cell": {"Al": 3, "Ge": 10, "O": 67, "Ta": 17}, "structure": {"method": "A learned potential's quench, last relaxed in r²SCAN+rVV10 by our DFT code.", "cubic_cell_side_angstrom": 10.914, "positions_angstrom": {"Al": [[0.25, 0.01, 1.77], [0.38, 8.41, 0.58], [8.0, 4.69, 8.12]], "Ge": [[3.4, 5.46, 6.91], [1.82, 4.17, 10.75], [6.16, 6.36, 6.02], [10.45, 3.42, 8.99], [4.03, 2.77, 5.76], [3.41, 1.37, 10.22], [6.76, 6.63, 0.34], [5.94, 2.34, 8.12], [3.4, 10.3, 1.67], [9.07, 4.49, 3.79]], "O": [[7.34, 4.28, 3.92], [0.97, 4.41, 9.19], [8.43, 8.84, 9.06], [3.98, 6.17, 8.33], [10.27, 9.34, 1.72], [6.13, 10.21, 5.25], [5.83, 9.67, 9.13], [8.11, 1.96, 5.73], [7.86, 10.07, 0.44], [6.23, 6.96, 9.67], [0.03, 9.23, 9.96], [4.67, 3.39, 4.16], [3.31, 8.78, 7.78], [9.36, 5.41, 2.3], [8.08, 7.48, 1.09], [6.89, 3.61, 9.06], [9.09, 5.8, 9.02], [6.52, 6.86, 4.37], [3.16, 5.22, 0.09], [2.59, 1.95, 4.93], [6.41, 1.4, 3.66], [0.54, 6.79, 3.71], [2.39, 2.56, 0.12], [5.46, 3.33, 6.78], [6.46, 8.98, 2.68], [10.06, 3.11, 3.8], [0.47, 8.58, 5.48], [3.78, 0.15, 3.2], [4.01, 8.69, 1.86], [1.6, 4.15, 3.97], [0.15, 1.88, 8.48], [4.23, 0.4, 0.51], [1.72, 10.07, 1.25], [8.92, 10.57, 6.13], [10.74, 0.84, 0.3], [0.7, 7.62, 8.09], [9.24, 0.36, 8.83], [5.87, 7.75, 7.02], [4.29, 8.62, 4.59], [7.96, 2.8, 1.85], [7.34, 5.38, 6.73], [10.87, 1.67, 5.92], [9.31, 7.57, 6.85], [7.61, 5.07, 0.29], [2.13, 6.38, 5.99], [3.78, 7.95, 10.3], [9.25, 3.43, 7.69], [4.52, 2.13, 9.15], [5.56, 3.27, 1.19], [8.88, 8.18, 3.77], [0.68, 0.94, 3.13], [2.22, 0.33, 9.5], [7.03, 0.97, 7.95], [10.35, 7.0, 10.77], [0.51, 4.61, 0.91], [2.87, 3.81, 6.7], [5.42, 6.57, 1.49], [1.64, 7.37, 1.14], [4.59, 5.69, 5.61], [4.57, 1.09, 6.18], [7.03, 1.31, 10.48], [3.49, 6.45, 2.99], [9.59, 5.54, 5.08], [2.52, 10.15, 5.7], [0.52, 10.35, 7.64], [9.43, 3.55, 10.46], [8.52, 10.75, 3.24]], "Ta": [[8.28, 9.2, 2.06], [0.32, 0.18, 9.53], [6.16, 3.1, 3.06], [4.85, 8.01, 8.61], [1.55, 9.0, 6.98], [9.68, 5.34, 0.5], [9.37, 1.27, 7.0], [9.96, 7.41, 5.02], [4.14, 10.59, 4.98], [0.83, 2.29, 4.37], [7.61, 0.31, 4.82], [7.18, 3.03, 0.21], [2.05, 5.91, 4.15], [7.47, 10.52, 9.5], [5.23, 7.72, 3.3], [9.8, 7.61, 8.7], [3.4, 6.95, 0.86]]}}, "density": {"method": "The volume that VASP's r²SCAN+rVV10 gave after the learned potential's quench.", "known_error": "It was 4% from the measured density (root mean square) in 45 oxide glasses and dense films.", "g_per_cm3": 6.33}, "thermal_conductivity": {"method": "Calculated by the harmonic theory of Allen and Feldman, in r²SCAN+rVV10 without spin, by our plane-wave PAW DFT code. That relaxed the cell's atoms again at its volume, to 0.003 eV/Å, and found its force constants by perturbation theory, at 500 eV and Γ. They were interpolated to 4×4×4 wavevectors, with the long-ranged forces of the Born charges. A mode's diffusivity sums its couplings to the others by the heat flux, and we gave that sum's delta function a Gaussian's standard deviation of 1.2 meV, which is four spacings of the lower half of the modes. The modes have Bose–Einstein statistics, and the structure is frozen at every temperature. Anharmonicity, the long free paths of sound waves, any electrons' heat and a film's interfaces are left out.", "known_error": "It usually reads low, and it failed its check on films. For about 55 bulk oxide glasses at room temperature, it gave a median 0.8 of the measured value, and 0.65 to 1.1 for eight in ten. About a quarter of those were measured as diffusivities, which we multiplied by our own heat capacities. For 19 oxide and nitride films the median was 0.8 too, but that range was 0.5 to 1.6, and it predicted the changes between one laboratory's films no better than assuming none. In–Zn and In–Ga–Zn oxides read 0.45 to 0.75, and no oxide of Hf or Zr could be checked. Other temperatures are nearly unchecked, and the cold values can be much lower still, as Si₃N₄'s was at 100 K.", "cautions": ["Some of these results are doubtful; see the notes after them."], "at_300_k_w_per_m_k": 0.658, "along_x_y_and_z_at_300_k_w_per_m_k": [0.678, 0.643, 0.652], "by_temperature_w_per_m_k": {"100 K": 0.354, "150 K": 0.472, "200 K": 0.554, "250 K": 0.613, "300 K": 0.658, "400 K": 0.717, "500 K": 0.753, "600 K": 0.775}, "notes_on_the_results": {"cautions": ["In this cell, some interpolated modes away from Γ are imaginary, and are left out."]}}, "dielectric_response": {"method": "Perturbation theory in r²SCAN+rVV10 by our DFT code, on a shifted 2×2×2 mesh, with the ions' part from the harmonic modes at Γ. One soft mode can dominate that part in a cell.", "known_error": "These weren't themselves checked against measurements. In 356 oxide cells both constants were a median 2% above those of a method in VASP, whose static constant erred by about 25% against measured oxides. That one was 1.6 to 1.8 times too high for five of nine films with much La or Zr, and only 0.4 to 0.6 of the four highest measured constants, those of Nb₂O₅, SrTa₂O₆, LaLuO₃ and a bismuth borate.", "electronic_dielectric_constant": 3.79, "static_dielectric_constant": 14.0, "mean_born_charges_e": {"Al": 3.18, "Ge": 3.75, "O": -2.21, "Ta": 5.94}}, "run_times": ["r²SCAN+rVV10 relaxation, perturbation theory with a field and Allen–Feldman sums in our DFT code (97 atoms): 540 s on 16 vCPUs (AMD EPYC)."]}